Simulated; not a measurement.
{"film": "Rh", "face": "Rh(211)", "precursor": "Rh(acac)(cod)", "co_reactants": ["Si2H6"], "abbreviations": {"Hacac": "acetylacetone (enol), C5H8O2", "acac": "acetylacetonate, C5H7O2", "cod": "1,5-cyclooctadiene, C8H12"}, "about": "A calculated cycle of thermal atomic layer deposition (ALD), in growth on one face of the film itself, so it says nothing of nucleation on another material. Its values are calculated, and use a measurement only where they say so. The precursor and the process may never have been tried, and volatility wasn't calculated. * marks an adsorbed species, (g) a gas and (s) a solid. Formulas show which atoms are joined, and no multiple bonds.", "caveat": "In rev-vdW-DF2's tests of this slab with Cl, CO and an adatom, a finer k-mesh than the energies' moved an energy of adsorption by up to 0.02 eV (1.3%), a wider cell (where the site was the same) by 0.006 eV (0.4%), and more held layers by 0.03 eV (1.7%), where the percentages are of those energies' mean size. The clean slab has no moment in rev-vdW-DF2, but r²SCAN+rVV10 has a magnetic state that is 2 meV an atom lower, which isn't used.", "series": ["Thermal ALD on Rh(211) with Si2H6, in which the metal's precursor changes", "Thermal ALD on Rh(211) from Rh(acac)(cod), in which the co-reactant changes", "Thermal ALD from Rh(acac)(cod) and Si2H6, in which the film or its face changes"], "conditions": "Rh(acac)(cod) at 10 Pa for 2 s, then Si2H6 at 100 Pa for 10 s, each followed by 5 s in vacuum.", "method": {"slab": "The slab was cut from the crystal at rev-vdW-DF2's lattice (a = 3.811 Å), and is 8.4 Å thick, with its lowest 50% of atoms held. It has (111) terraces three atoms wide, between (100) steps.", "dft": "Plane-wave PAW DFT in our DFT code. Each adsorbed fragment and each step was calculated alone on a slab about 11 to 14 Å wide. Learned potentials proposed poses and paths, and rev-vdW-DF2 gave the structures and the adsorbates' harmonic vibrations. r²SCAN+rVV10, optB88-vdW and RPBE are single points on those. optB88-vdW is close kin to rev-vdW-DF2, so their agreement shows little. RPBE has no dispersion, and can leave a molecule unbound on those structures, which acts as a false barrier to its landing, so its kinetics means little for bulky precursors.", "network": "The steps were listed by rule: the loss of each ligand, the scissions of small fragments, chosen transfers of H and of ligands, and the ways to volatile products. A step outside that list may be faster. A metal complex or silane that any of our cycles doses is taken only in the pose in which it lands, even where a step makes it on the face. Some have a form that is lower by 0.2 to about 2 eV, so such a step can be far too slow. A larger ligand breaks down only by the one or two routes that a rough search with the learned potential PET-MAD found easiest, and takes H in one order. That choice matters: for one Ru precursor, adding other cycles' carbon fragments cut the growth 7 to 600 times, and the precursor's own deposition thousands of times.", "rates": "Harmonic transition-state theory, on the adsorbates' own modes less a saddle's lowest, with those under 50 cm⁻¹ raised to that, and ideal gases with their full entropy. There's no tunnelling, and equivalent paths count once. Diffusion and a molecule's landing in its adsorbed state are assumed to have no barrier. An atom joins or leaves a solid, with no barrier, as a bare adatom. On a flat face a lone one usually lies well above the solid, so the last ligand may leave more easily at a real step or island. A metal atom can also do so with one of the face's O, as at a kink, and in a further run with one halogen. Either can give etching, which may or may not be real. Where DFT's layers of a compound film's own elements, or of Al or Zn, gather into islands, atoms also pass straight between those and the solids, which can speed etching as well as growth, though a step's values are a lone adatom's. Other atoms first have to leave theirs.", "simulation": "Our own mean-field rate equations, with 15 sites a nm² and nothing fitted to measurements, ran from the clean face for up to 100 cycles. Residues can go on building up for thousands, so even a growth that isn't marked as still changing may later fall, or stop. By-products never return, one with a metal, Si or B but no C or H leaves no faster than its vapour pressure in that functional allows (where it isn't also a reactant, and the calculated solids and 100 Pa of O2 can make it up; RPBE's is often many powers of ten above the others', and can give false etching), and the face keeps its structure. In a cycle, residues stay on top and block the face, and a solid that their chemical potentials favour is only noted. The precursor was also run by itself, on the steps that all its cycles on this face share, and once more with its metal's carbides, nitrides, oxides and phosphides free to grow and one atomic layer of the film within reach. Any carbon of its own can also become graphite, with no barrier, in a third such run, and in no other. In those three its own O, and its N except on a nitride, are crowded as its other fragments are. No other solid has a surface of its own, so the model can miss the growth of an oxide that ends a real window. The cycles ended sooner only where they repeated exactly, or were very slow to integrate. Any others are marked as still changing if their deposit varied by over 5% plus 0.005 atoms a nm² in the last 30, unless they swing. A swing's mean can depend on the time steps. Si or B that nothing takes up stays adsorbed, so its dose limits itself by assumption. Bare foreign adatoms that are under 1e-20 a site name no solid, unless the face also holds islands of them, or bare carbon chains.", "crowding": "A fragment's binding weakens as in DFT's layers of it, or of one with the same two or more atoms other than H, and steeply beyond the densest, which a small cell can make too sharp for a large ligand. Any other, and NH3, is raised by the layer's spreading pressure times its van der Waals footprint, and if it's volatile by at most its binding. Any attraction in DFT's layers is left out, unless single atoms gather into islands. A gas with a calculated vapour pressure counts as volatile above 1e-4 Pa, a sharp switch that can itself start or stop the growth. Only this cycle's own layers lend their curves, so another cycle on this face may crowd the same fragment differently. A molecule that may lie on top of the layer takes almost no room, so one that evaporates slowly can pile up past a layer. A metal complex's saddle is raised as its reactants are, and any other by the mean of its two sides. There are no hydrogen bonds between unlike species, so NH3 and H2O are hindered too much. In 5678 of our rev-vdW-DF2 calculations of a fragment or a saddle in a layer of another, made after this rule was chosen, the mean rise was 0.52 eV, and 0.80 eV by this rule, whose mean error was 0.50 eV (77% of the rises' mean size). 40% of those layers were of O, CO, Cl or F, and 75% on pure metals. A full layer can jam, since a step's products need their whole size in it, which can give a false lack of growth. Growth can be very sensitive to those sizes: making one residue 7% smaller cut one cycle's a hundredfold, and giving fragments that differ only in H their own sizes, in place of one, moved some onsets by over 200 K, in several functionals alike. The model also assumes that H crowds only H, that bare metal atoms crowd only each other, that a co-reactant's own O, N, halogen, Si, B, Al or Zn species crowd only each other (but for O beside a halide or oxide precursor), and that all the rest crowd each other. In DFT's layers those groups do crowd each other. The assumption stands in for a real layer's defects and for reactions on top of it, so the groups' amounts can add up to more than a real face holds. One further run has a single group. Where a layer was calculated in two cells, and its lone fragment binds more strongly in the wider one than in the narrower, that gain is left out, as is any smaller repulsion."}, "checks_against_measurements": ["This model missed our pass mark against published processes (70% of each outcome right, and temperatures within 50 K, better than guessing their median and 75% in order). So did an earlier version, whose cases guided its changes. It ran at its own doses, on flat faces, and is fitted to no case, but wasn't built blind to any. Growth counted, self-limited or not, at any temperature that the paper tried, unless one foreign solid stayed favoured. The figures are rev-vdW-DF2's. Its new cases are too few for a pass. Of 6 processes that grew the metal, it grew it in 3, but all of those are just old cases with one more dose. In 6 that grew an oxide or a nitride, it grew no metal, but nothing else either. For 7 precursors, its temperatures of decomposition were a mean 219 K from the published ones (42% of the absolute temperature; +162 K with its sign), or 120 K (23%; +40 K) if their carbon can become graphite, against 85 K for guessing their median. Many of the published ones are only upper bounds, and one is disputed. On the old cases, which are no test of the changes, it grew the metal in 19 of the 24 that did (RPBE in 4, and rev-vdW-DF2 in 2 if every adsorbate crowds every other), and wrongly in 3 of the 11 that didn't. It was off by 78 K (16%; +58 K) in 18 lowest reported temperatures of growth, against 47 K for guessing, and by 267 K (50%; +255 K) in 8 of decomposition, or 126 K (24%; +37 K) with graphite, against 86 K. Temperatures outside 50 to 650 °C count as those ends, and without graphite 9 of the 15 precursors didn't decompose below 650 °C. Most of the processes that grew the metal burn the ligands of Ru, Rh or Ir, and none confirms the model's growth from a chloride, or of a silicide or an aluminide.", "Against the tabulated enthalpies of 26 whole reactions of 12 precursors (halides, carbonyls and RuO₄), for each molecule of precursor, the mean absolute error was 1.57 eV (47% of the mean size) in rev-vdW-DF2, 1.59 (47%) in r²SCAN+rVV10, 1.94 (57%) in optB88-vdW and 1.76 (52%) in RPBE. Every one was too far uphill in every method, so the methods' spread doesn't show this error. VASP repeated three of them in all but RPBE, and was a further 0.05 to 0.36 eV uphill (2% to 13% of the error). In rev-vdW-DF2, 93 differences between them of over 0.3 eV (5.1 on average) were 15% off, and 95% had the right sign. So rev-vdW-DF2 missed our pass mark (0.5 eV and 15%). For 3 that burn two precursors' ligands, the mean absolute error was 5.53 eV (8.9% of the mean size) in rev-vdW-DF2, 4.46 (7.1%) in r²SCAN+rVV10, 5.67 (9.1%) in optB88-vdW and 4.88 (7.8%) in RPBE. So rev-vdW-DF2 missed our pass mark (the same).", "Against 15 barriers of small molecules on Ru, Rh, Ir and NiAl, derived from measurements (three are those of functionals that match molecular beams, one of them RPBE), the mean absolute error was 0.41 eV (46% of the mean size) in rev-vdW-DF2, 0.50 (55%) in r²SCAN+rVV10, 0.35 (39%) in optB88-vdW and 0.16 (18%) in RPBE. On average rev-vdW-DF2 put the 7 from the gas 0.56 eV (77%) too low, the 5 splittings on the surface 0.29 eV (31%) too low and the 3 recombinations 0.28 eV (22%) too high. In rev-vdW-DF2, 29 differences between them of over 0.2 eV (0.87 on average) were 58% off, and 86% had the right sign. So rev-vdW-DF2 missed our pass mark (0.2 eV and 25%, with differences under 50% off and 85% right in sign). RPBE met it. Trends between faces are barely tested. No measured case had a halogen, a precursor or a large ligand, or was on Mo or a silicide.", "Against 9 binding energies of H, O and small molecules on Ru, Rh and Ir, derived from measurements, the mean absolute error was 0.33 eV (29% of the mean size) in rev-vdW-DF2, 0.49 (43%) in r²SCAN+rVV10, 0.33 (29%) in optB88-vdW and 0.29 (25%) in RPBE. In rev-vdW-DF2, all of them were too strong. RPBE's error is mostly that of NH₃ and two alkanes, which it binds too weakly or not at all. In rev-vdW-DF2, 7 differences between them of over 0.2 eV (0.61 on average) were 25% off, and 100% had the right sign. So rev-vdW-DF2 missed our pass mark (0.2 eV and 25%, with differences under 50% off and 85% right in sign). Trends between faces are barely tested. No measured case had a halogen, a precursor or a large ligand, or was on Mo or a compound."], "this_network": {"fragments": 111, "steps": {"with a saddle": 139, "with no saddle on their lowest proposed path": 2, "with an estimated top": 2, "dropped, since a fragment of theirs falls apart by itself": 4}, "layers": 15}, "how_steps_are_given": "Each functional's list is the reaction energy and the barrier (electronic, in eV), and log10 of the rate constant per second at 200, 300 and 400 °C. All are for the bare face, and count from reactants that lie apart, so crowding changes them. A rate is the constant times each reactant's coverage, and a landing's is for one site at its dose's pressure. The bonds and the prefactor are rev-vdW-DF2's, and the prefactor goes with the electronic barrier at 300 °C. The lists of fastest steps rank only scissions, chosen transfers and desorption, and not additions or most other reverse steps, which may be faster.", "cycle": {"simulation": "rev-vdW-DF2's at 400 °C", "outcome": "no growth of Rh, with solid Rh3Si4 favoured", "route": "A closed route for one unit of film, which doesn't run at any useful rate. It's pieced together from the commonest steps in any of that simulation's cycles, with a preference for taking up a co-reactant and for ordinary by-products. On balance this route takes up no Si2H6.", "net": {"reaction": "Rh(acac)(cod)(g) → Rh(s) + cod(g) + 4/5 Hacac(g) + 3/10 C2H2(g) + 2/5 CO(g)", "electronic energy, and free energy at 200, 300 and 400 °C with each gas at 1 bar, in eV": {"rev-vdW-DF2": [1.33, -0.09, -0.37, -0.64], "r²SCAN+rVV10": [1.57, 0.15, -0.13, -0.4], "optB88-vdW": [1.35, -0.08, -0.35, -0.62], "RPBE": [0.97, -0.46, -0.73, -1.0]}, "agreement": "The functionals agree on the sign at 300 °C, where they differ by up to 0.60 eV, or 152% of its mean size.", "by_other_methods": {"about": "Enthalpy at 298 K, partly from measurement. The gases and the solid's free atoms are in each method, in Gaussians, with rev-vdW-DF2's vibrations. The atoms condense by their elements' measured enthalpies of sublimation (CRC Handbook, 2000), and a compound forms from its elements in rev-vdW-DF2. It has no spin–orbit coupling, whose lowering of a heavy atom would put deposition further downhill. No rate or simulation uses it. Against the tabulated enthalpies of 12 reductions of gaseous halides and oxides by H₂, the mean absolute error was 0.46 eV (20% of the mean size) in ωB97M-V, 0.55 (23%) in ωB97M(2) and 0.35 (15%) in CCSD(T). So ωB97M-V missed our pass mark (0.5 eV and 15%). On the 26 reactions by which the slabs' methods were checked, the mean absolute error was 0.72 eV (21% of the mean size) in ωB97M-V, 0.85 (25%) in ωB97M(2) and 0.32 (9.4%) in CCSD(T). On the 3 that burn ligands, the mean absolute error was 1.68 eV (2.7% of the mean size) in ωB97M-V, 1.68 (2.7%) in ωB97M(2) and 0.32 (2.1%) in CCSD(T) (on the 1 that gave a value). No scored case had Rh or Ir.", "enthalpy_at_25_°C_eV": {"CCSD(T)": 0.99, "ωB97M-V": 0.58, "ωB97M(2)": 1.17}}}, "doses": [{"dose": "Rh(acac)(cod)", "sum": "Rh(acac)(cod)(g) → Rh(s) + cod(g) + 4/5 Hacac(g) + 3/10 C2H2(g) + 2/5 CO(g)", "steps": [{"step": "Rh(acac)(cod)(g) → Rh(acac)(cod)*", "rev-vdW-DF2": [-3.51, 0.0, 3.7, 3.6, 3.6], "r²SCAN+rVV10": [-4.26, 0.0, 3.7, 3.6, 3.6], "optB88-vdW": [-3.45, 0.0, 3.7, 3.6, 3.6], "RPBE": [-0.16, 0.0, -0.2, -0.6, -0.8]}, {"step": "Rh(acac)(cod)* → Rh(acac)* + cod*", "note": "Its top is the highest of several saddles.", "rev-vdW-DF2": [-0.59, 0.58, 7.3, 8.4, 9.2], "r²SCAN+rVV10": [-0.56, 0.65, 6.5, 7.8, 8.7], "optB88-vdW": [-0.63, 0.45, 8.6, 9.5, 10.2], "RPBE": [-0.93, 0.35, 9.7, 10.4, 10.9], "bonds_at_the_saddle": "Rh–C 2.27 Å", "log10_prefactor": 13.5}, {"step": "cod* → cod(g)", "rev-vdW-DF2": [2.73, 2.73, -10.5, -5.5, -2.0], "r²SCAN+rVV10": [3.17, 3.17, -15.2, -9.4, -5.3], "optB88-vdW": [2.69, 2.69, -10.1, -5.2, -1.7], "RPBE": [0.95, 0.95, 8.3, 10.1, 11.2], "log10_prefactor": 18.5}, {"step": "Rh(acac)* → Rh(CH3C(O)CHC(CH2)O)* + H*", "times": "1/5", "rev-vdW-DF2": [-0.56, 0.42, 9.5, 10.0, 10.4], "r²SCAN+rVV10": [-0.66, 0.42, 9.6, 10.1, 10.5], "optB88-vdW": [-0.5, 0.51, 8.6, 9.3, 9.8], "RPBE": [-0.29, 0.55, 8.2, 9.0, 9.5], "bonds_at_the_saddle": "C–H 1.44 Å", "log10_prefactor": 13.8}, {"step": "Rh(CH3C(O)CHC(CH2)O)* → Rh* + CH3C(O)CHC(CH2)O*", "times": "1/5", "rev-vdW-DF2": [0.36, 1.07, 2.0, 4.0, 5.3], "r²SCAN+rVV10": [0.38, 1.02, 2.5, 4.3, 5.7], "optB88-vdW": [0.37, 1.06, 2.1, 4.0, 5.4], "RPBE": [0.27, 1.01, 2.6, 4.5, 5.8], "bonds_at_the_saddle": "Rh–O 3.00 Å", "log10_prefactor": 13.3}, {"step": "CH3C(O)CHC(CH2)O* → CH2C(O)CHC(CH2)O* + H*", "times": "1/5", "rev-vdW-DF2": [-0.23, 0.53, 8.3, 9.0, 9.6], "r²SCAN+rVV10": [-0.37, 0.48, 8.8, 9.4, 9.9], "optB88-vdW": [-0.19, 0.59, 7.7, 8.5, 9.2], "RPBE": [0.18, 0.84, 5.0, 6.4, 7.3], "bonds_at_the_saddle": "C–H 1.42 Å", "log10_prefactor": 13.7}, {"step": "CH2C(O)CHC(CH2)O* → CH2C(O)CHC(CH)O* + H*", "times": "1/5", "rev-vdW-DF2": [-0.08, 0.58, 8.1, 9.0, 9.6], "r²SCAN+rVV10": [-0.18, 0.55, 8.4, 9.3, 9.8], "optB88-vdW": [0.03, 0.69, 6.9, 8.0, 8.8], "RPBE": [0.11, 0.78, 6.0, 7.3, 8.1], "bonds_at_the_saddle": "C–H 1.61 Å", "log10_prefactor": 14.1}, {"step": "CH2C(O)CHC(CH)O* → CH2C(O)CHC(C)O* + H*", "times": "1/5", "rev-vdW-DF2": [-0.25, 0.59, 8.3, 9.2, 9.8], "r²SCAN+rVV10": [-0.29, 0.62, 8.0, 9.0, 9.6], "optB88-vdW": [-0.18, 0.69, 7.2, 8.3, 9.1], "RPBE": [-0.32, 0.57, 8.6, 9.4, 10.0], "bonds_at_the_saddle": "C–H 1.46 Å", "log10_prefactor": 14.4}, {"step": "CH2C(O)CHC(C)O* → CHC(O)CHC(C)O* + H*", "times": "1/5", "rev-vdW-DF2": [0.17, 0.86, 5.3, 6.6, 7.6], "r²SCAN+rVV10": [0.09, 0.85, 5.4, 6.7, 7.7], "optB88-vdW": [0.29, 0.99, 4.0, 5.6, 6.7], "RPBE": [0.39, 1.09, 2.9, 4.7, 6.0], "bonds_at_the_saddle": "C–H 1.61 Å", "log10_prefactor": 14.2}, {"step": "CHC(O)CHC(C)O* → CC(O)CHC(C)O* + H*", "times": "1/5", "rev-vdW-DF2": [-0.59, 0.54, 9.0, 9.8, 10.4], "r²SCAN+rVV10": [-0.66, 0.52, 9.1, 9.9, 10.4], "optB88-vdW": [-0.49, 0.62, 8.1, 9.0, 9.7], "RPBE": [-0.63, 0.51, 9.3, 10.0, 10.6], "bonds_at_the_saddle": "C–H 1.53 Å", "log10_prefactor": 14.5}, {"step": "CC(O)CHC(C)O* → CHC(C)O* + CCO*", "times": "1/5", "rev-vdW-DF2": [0.15, 1.38, 0.2, 2.7, 4.5], "r²SCAN+rVV10": [0.2, 1.6, -2.2, 0.8, 2.8], "optB88-vdW": [0.11, 1.29, 1.1, 3.5, 5.1], "RPBE": [-0.28, 1.0, 4.3, 6.1, 7.3], "bonds_at_the_saddle": "C–C 1.95 Å", "log10_prefactor": 14.8}, {"step": "CHC(C)O* → CCO* + CH*", "times": "1/5", "rev-vdW-DF2": [-0.44, 0.91, 4.3, 5.9, 7.1], "r²SCAN+rVV10": [-0.55, 0.96, 3.8, 5.5, 6.7], "optB88-vdW": [-0.31, 1.03, 3.0, 4.9, 6.2], "RPBE": [-0.28, 1.11, 2.2, 4.2, 5.6], "bonds_at_the_saddle": "C–C 1.88 Å", "log10_prefactor": 13.9}, {"step": "CCO* → CO* + C*", "times": "2/5", "rev-vdW-DF2": [-0.96, 0.45, 8.7, 9.5, 10.1], "r²SCAN+rVV10": [-1.08, 0.47, 8.5, 9.4, 10.0], "optB88-vdW": [-0.93, 0.45, 8.7, 9.5, 10.1], "RPBE": [-1.0, 0.44, 8.8, 9.6, 10.2], "bonds_at_the_saddle": "C–C 1.90 Å", "log10_prefactor": 13.5}, {"step": "CO* → CO(g)", "times": "2/5", "rev-vdW-DF2": [2.17, 2.17, -6.7, -2.8, -0.1], "r²SCAN+rVV10": [2.37, 2.37, -8.8, -4.5, -1.6], "optB88-vdW": [2.11, 2.11, -6.1, -2.3, 0.3], "RPBE": [1.76, 1.76, -2.3, 0.9, 3.0], "log10_prefactor": 16.3}, {"step": "CH* → C* + H*", "times": "1/5", "rev-vdW-DF2": [-0.16, 0.72, 6.8, 7.9, 8.7], "r²SCAN+rVV10": [-0.24, 0.72, 6.8, 7.9, 8.7], "optB88-vdW": [-0.09, 0.81, 5.8, 7.1, 8.0], "RPBE": [-0.11, 0.77, 6.2, 7.5, 8.3], "bonds_at_the_saddle": "C–H 1.37 Å", "log10_prefactor": 14.2}, {"step": "Rh(acac)* + H* → Rh* + Hacac*", "times": "4/5", "note": "Its top is the highest of several saddles.", "rev-vdW-DF2": [0.27, 1.02, 2.9, 4.7, 6.0], "r²SCAN+rVV10": [0.37, 1.16, 1.5, 3.6, 5.0], "optB88-vdW": [0.28, 1.07, 2.5, 4.4, 5.7], "RPBE": [0.16, 1.08, 2.3, 4.2, 5.5], "bonds_at_the_saddle": "Rh–O 2.01 Å, O–H 1.53 Å", "log10_prefactor": 13.7}, {"step": "Hacac* → Hacac(g)", "times": "4/5", "rev-vdW-DF2": [2.0, 2.0, -2.4, 1.2, 3.7], "r²SCAN+rVV10": [2.43, 2.43, -6.9, -2.5, 0.5], "optB88-vdW": [2.03, 2.03, -2.6, 1.1, 3.6], "RPBE": [0.49, 0.49, 13.0, 13.1, 13.1], "log10_prefactor": 18.9}, {"step": "2 C* → C2*", "times": "3/10", "rev-vdW-DF2": [0.57, 2.02, -8.1, -4.4, -1.8], "r²SCAN+rVV10": [0.72, 2.25, -10.6, -6.4, -3.5], "optB88-vdW": [0.42, 1.91, -7.0, -3.4, -1.0], "RPBE": [0.5, 1.9, -6.9, -3.4, -0.9], "bonds_at_the_saddle": "C–C 1.93 Å", "log10_prefactor": 13.3}, {"step": "C2* + H* → CHC*", "times": "3/10", "rev-vdW-DF2": [-0.39, 0.66, 6.0, 7.2, 8.1], "r²SCAN+rVV10": [-0.32, 0.73, 5.3, 6.6, 7.6], "optB88-vdW": [-0.44, 0.67, 5.9, 7.2, 8.0], "RPBE": [-0.48, 0.65, 6.1, 7.3, 8.2], "bonds_at_the_saddle": "C–H 1.56 Å", "log10_prefactor": 13.1}, {"step": "CHC* + H* → C2H2*", "times": "3/10", "rev-vdW-DF2": [0.43, 0.64, 6.3, 7.5, 8.3], "r²SCAN+rVV10": [0.5, 0.68, 5.8, 7.1, 8.0], "optB88-vdW": [0.37, 0.65, 6.1, 7.3, 8.2], "RPBE": [0.44, 0.64, 6.2, 7.4, 8.3], "bonds_at_the_saddle": "C–H 1.55 Å", "log10_prefactor": 13.1}, {"step": "C2H2* → C2H2(g)", "times": "3/10", "rev-vdW-DF2": [3.15, 3.15, -16.0, -10.2, -6.2], "r²SCAN+rVV10": [3.5, 3.5, -19.7, -13.3, -8.8], "optB88-vdW": [2.98, 2.98, -14.2, -8.7, -4.9], "RPBE": [2.25, 2.25, -6.4, -2.3, 0.5], "log10_prefactor": 17.5}, {"step": "Rh* → Rh(s)", "reaction_energy_eV": {"rev-vdW-DF2": -0.4, "r²SCAN+rVV10": -0.39, "optB88-vdW": -0.38, "RPBE": -0.34}}]}]}, "competing_reactions": {"fastest_steps_of_each_reactant_and_ligand": {"Rh(acac)(cod)*": [{"step": "Rh(acac)(cod)* → Rh(cyclo[CCH2CH2CHCHCH2CH2CH])(acac)* + H*", "rev-vdW-DF2": [-0.44, 0.27, 11.4, 11.8, 12.0], "r²SCAN+rVV10": [-0.45, 0.3, 11.1, 11.5, 11.8], "optB88-vdW": [-0.32, 0.26, 11.4, 11.8, 12.1], "RPBE": [-0.3, 0.28, 11.3, 11.7, 12.0], "bonds_at_the_saddle": "C–H 1.59 Å", "log10_prefactor": 14.1}, {"step": "Rh(acac)(cod)* → Rh(cyclo[CH2CH2CHCHCH2CHCHCH])(acac)* + H*", "rev-vdW-DF2": [-0.77, 0.4, 10.0, 10.5, 10.9], "r²SCAN+rVV10": [-0.81, 0.38, 10.2, 10.7, 11.1], "optB88-vdW": [-0.8, 0.51, 8.9, 9.6, 10.2], "RPBE": [-0.84, 0.5, 8.9, 9.7, 10.2], "bonds_at_the_saddle": "C–H 1.46 Å", "log10_prefactor": 14.1}, {"step": "Rh(acac)(cod)* → Rh(cod)* + acac*", "rev-vdW-DF2": [-0.76, 0.23, 9.9, 10.3, 10.6], "r²SCAN+rVV10": [-0.7, 0.29, 9.2, 9.7, 10.1], "optB88-vdW": [-0.8, 0.22, 10.0, 10.4, 10.7], "RPBE": [-1.26, 0.25, 9.7, 10.1, 10.5], "bonds_at_the_saddle": "Rh–O 3.16 Å", "log10_prefactor": 12.3}, {"step": "Rh(acac)(cod)* → Rh(acac)(cod)(g)", "rev-vdW-DF2": [3.51, 3.51, -18.9, -12.2, -7.6], "r²SCAN+rVV10": [4.26, 4.26, -26.8, -18.8, -13.2], "optB88-vdW": [3.45, 3.45, -18.3, -11.7, -7.2], "RPBE": [0.16, 0.16, 13.0, 13.1, 13.1], "log10_prefactor": 18.6}], "acac*": [{"step": "acac* → CH3C(O)CHC(CH2)O* + H*", "rev-vdW-DF2": [-0.22, 0.56, 7.7, 8.5, 9.0], "r²SCAN+rVV10": [-0.31, 0.52, 8.1, 8.8, 9.3], "optB88-vdW": [-0.15, 0.68, 6.4, 7.4, 8.2], "RPBE": [0.04, 0.82, 4.9, 6.2, 7.1], "bonds_at_the_saddle": "C–H 1.45 Å", "log10_prefactor": 13.4}], "cod*": [{"step": "cod* → cyclo[CH2CH2CHCHCH2CHCHCH]* + H*", "rev-vdW-DF2": [-0.4, 0.34, 10.2, 10.6, 10.9], "r²SCAN+rVV10": [-0.5, 0.29, 10.7, 11.0, 11.2], "optB88-vdW": [-0.35, 0.43, 9.2, 9.8, 10.2], "RPBE": [-0.14, 0.59, 7.5, 8.4, 9.0], "bonds_at_the_saddle": "C–H 1.37 Å", "log10_prefactor": 13.6}, {"step": "cod* → cyclo[CCH2CH2CHCHCH2CH2CH]* + H*", "rev-vdW-DF2": [-0.22, 0.4, 9.7, 10.2, 10.6], "r²SCAN+rVV10": [-0.31, 0.39, 9.8, 10.3, 10.6], "optB88-vdW": [-0.05, 0.56, 8.0, 8.8, 9.4], "RPBE": [0.02, 0.67, 6.9, 7.8, 8.5], "bonds_at_the_saddle": "C–H 1.57 Å", "log10_prefactor": 13.8}, {"step": "cod* → cod(g)", "values": "as above"}]}, "the_precursor_alone": {"about": "One dose and purge of the precursor on the clean face at 400 °C, in rev-vdW-DF2's simulation.", "gases_given_off_less_taken_up_per_nm2": {"H2(g)": 12, "CO(g)": 2.9, "Rh(acac)(cod)(g)": -1.4}, "left_on_each_nm2": {"CCHCC*": 2.7, "CCHC*": 1.1, "C*": 0.86, "C2*": 0.26, "CCHCHC*": 0.12}, "one_of_its_routes": "Rh(acac)(cod)(g) → Rh(s) + 2 CCHCC* + 2 CO(g) + 17/2 H2(g) + 3 C*", "steps": [{"step": "Rh(acac)(cod)(g) → Rh(acac)(cod)*", "values": "as above"}, {"step": "Rh(acac)(cod)* → Rh(cyclo[CCH2CH2CHCHCH2CH2CH])(acac)* + H*", "values": "as above"}, {"step": "Rh(cyclo[CCH2CH2CHCHCH2CH2CH])(acac)* → Rh(acac)* + cyclo[CCH2CH2CHCHCH2CH2CH]*", "rev-vdW-DF2": [-0.37, 0.07, 11.8, 11.9, 12.0], "r²SCAN+rVV10": [-0.42, 0.08, 11.7, 11.9, 12.0], "optB88-vdW": [-0.36, 0.06, 11.9, 12.1, 12.1], "RPBE": [-0.62, 0.04, 12.2, 12.3, 12.3], "bonds_at_the_saddle": "Rh–C 2.47 Å", "log10_prefactor": 12.6}, {"step": "cyclo[CCH2CH2CHCHCH2CH2CH]* → cyclo[CCH2CH2CHCHCHCH2CH]* + H*", "rev-vdW-DF2": [-0.31, 0.43, 9.3, 10.0, 10.4], "r²SCAN+rVV10": [-0.32, 0.47, 9.0, 9.7, 10.2], "optB88-vdW": [-0.29, 0.49, 8.8, 9.5, 10.0], "RPBE": [-0.15, 0.58, 7.8, 8.7, 9.3], "bonds_at_the_saddle": "C–H 1.46 Å", "log10_prefactor": 13.8}, {"step": "cyclo[CCH2CH2CHCHCHCH2CH]* → cyclo[CCCH2CH2CHCHCHCH2]* + H*", "rev-vdW-DF2": [-0.58, 0.37, 10.1, 10.6, 11.0], "r²SCAN+rVV10": [-0.76, 0.28, 11.1, 11.4, 11.7], "optB88-vdW": [-0.51, 0.46, 9.1, 9.8, 10.3], "RPBE": [-0.33, 0.65, 7.1, 8.2, 8.9], "bonds_at_the_saddle": "C–H 1.50 Å", "log10_prefactor": 13.9}, {"step": "cyclo[CCCH2CH2CHCHCHCH2]* → cyclo[CCCH2CH2CCHCHCH2]* + H*", "rev-vdW-DF2": [0.28, 0.83, 6.3, 7.5, 8.3], "r²SCAN+rVV10": [0.26, 0.84, 6.2, 7.5, 8.3], "optB88-vdW": [0.42, 0.99, 4.6, 6.1, 7.2], "RPBE": [0.66, 1.23, 2.1, 4.0, 5.4], "bonds_at_the_saddle": "C–H 1.62 Å", "log10_prefactor": 14.8}, {"step": "cyclo[CCCH2CH2CCHCHCH2]* → cyclo[CCCH2CHCCHCHCH2]* + H*", "rev-vdW-DF2": [-0.13, 0.61, 7.7, 8.7, 9.3], "r²SCAN+rVV10": [-0.19, 0.63, 7.5, 8.5, 9.2], "optB88-vdW": [-0.06, 0.69, 6.9, 8.0, 8.8], "RPBE": [-0.01, 0.71, 6.7, 7.8, 8.6], "bonds_at_the_saddle": "C–H 1.59 Å", "log10_prefactor": 14.1}, {"step": "Rh(acac)* → Rh(CH3C(O)CHC(CH2)O)* + H*", "values": "as above"}, {"step": "Rh(CH3C(O)CHC(CH2)O)* → Rh* + CH3C(O)CHC(CH2)O*", "values": "as above"}, {"step": "cyclo[CCCH2CHCCHCHCH2]* → cyclo[CCCH2CHCCCHCH2]* + H*", "rev-vdW-DF2": [-0.33, 0.27, 10.9, 11.3, 11.6], "r²SCAN+rVV10": [-0.38, 0.26, 11.0, 11.4, 11.6], "optB88-vdW": [-0.3, 0.31, 10.5, 11.0, 11.3], "RPBE": [-0.32, 0.29, 10.7, 11.1, 11.4], "bonds_at_the_saddle": "C–H 1.58 Å", "log10_prefactor": 13.7}, {"step": "cyclo[CCCH2CHCCCHCH2]* → CCHCH2CCCH2CHC*", "rev-vdW-DF2": [-0.37, 0.92, 4.0, 5.6, 6.8], "r²SCAN+rVV10": [-0.47, 0.91, 4.1, 5.7, 6.9], "optB88-vdW": [-0.29, 0.95, 3.6, 5.4, 6.6], "RPBE": [-0.28, 0.92, 3.9, 5.6, 6.8], "bonds_at_the_saddle": "C–C 1.94 Å", "log10_prefactor": 13.7}, {"step": "CH3C(O)CHC(CH2)O* → CH2C(O)CHC(CH2)O* + H*", "values": "as above"}, {"step": "CH2C(O)CHC(CH2)O* → CH2C(O)CHC(CH)O* + H*", "values": "as above"}, {"step": "CCHCH2CCCH2CHC* → CCHCH2CCCHCHC* + H*", "rev-vdW-DF2": [-0.51, 0.56, 8.4, 9.3, 9.9], "r²SCAN+rVV10": [-0.62, 0.53, 8.8, 9.6, 10.1], "optB88-vdW": [-0.47, 0.63, 7.6, 8.6, 9.3], "RPBE": [-0.52, 0.56, 8.4, 9.3, 9.9], "bonds_at_the_saddle": "C–H 1.52 Å", "log10_prefactor": 14.2}, {"step": "CH2C(O)CHC(CH)O* → CH2C(O)CHC(C)O* + H*", "values": "as above"}, {"step": "CCHCH2CCCHCHC* → CCH2CHC* + CCHCHC*", "rev-vdW-DF2": [-0.07, 1.6, -3.7, -0.7, 1.4], "r²SCAN+rVV10": [-0.24, 1.55, -3.2, -0.3, 1.7], "optB88-vdW": [0.0, 1.69, -4.6, -1.5, 0.7], "RPBE": [-0.09, 1.65, -4.2, -1.1, 1.0], "bonds_at_the_saddle": "C–C 1.97 Å", "log10_prefactor": 13.4}, {"step": "CH2C(O)CHC(C)O* → CHC(O)CHC(C)O* + H*", "values": "as above"}, {"step": "CHC(O)CHC(C)O* → CC(O)CHC(C)O* + H*", "values": "as above"}, {"step": "CC(O)CHC(C)O* → CHC(C)O* + CCO*", "values": "as above"}, {"step": "CCH2CHC* → CCHCHC* + H*", "rev-vdW-DF2": [-0.33, 0.63, 8.0, 8.9, 9.6], "r²SCAN+rVV10": [-0.41, 0.62, 8.1, 9.0, 9.6], "optB88-vdW": [-0.25, 0.74, 6.9, 8.0, 8.7], "RPBE": [-0.19, 0.75, 6.7, 7.8, 8.6], "bonds_at_the_saddle": "C–H 1.41 Å", "log10_prefactor": 14.4}, {"step": "CHC(C)O* → CCO* + CH*", "values": "as above"}, {"step": "CCHCHC* → CCHCC* + H*", "times": "2", "rev-vdW-DF2": [0.57, 1.16, 3.1, 5.0, 6.3], "r²SCAN+rVV10": [0.58, 1.22, 2.5, 4.5, 5.9], "optB88-vdW": [0.7, 1.3, 1.6, 3.7, 5.2], "RPBE": [0.71, 1.31, 1.5, 3.6, 5.2], "bonds_at_the_saddle": "C–H 1.64 Å", "log10_prefactor": 15.2}, {"step": "CCO* → CO* + C*", "times": "2", "values": "as above"}, {"step": "CO* → CO(g)", "times": "2", "values": "as above"}, {"step": "CH* → C* + H*", "values": "as above"}, {"step": "2 H* → H2*, with no saddle by assumption", "times": "17/2", "note": "Many starts of H2* fell apart as they relaxed on the learned potential PET-MAD, so the simulation lets it split and rejoin with no saddle, beside any path that has one. DFT didn't test that.", "reaction_energy_eV": {"rev-vdW-DF2": 0.54, "r²SCAN+rVV10": 0.6, "optB88-vdW": 0.52, "RPBE": 0.48}}, {"step": "H2* → H2(g)", "times": "17/2", "rev-vdW-DF2": [0.59, 0.59, 8.3, 9.3, 10.0], "r²SCAN+rVV10": [0.75, 0.75, 6.5, 7.8, 8.7], "optB88-vdW": [0.52, 0.52, 9.0, 9.8, 10.4], "RPBE": [0.38, 0.38, 10.5, 11.1, 11.5], "log10_prefactor": 14.4}, {"step": "Rh* → Rh(s)", "values": "as above"}]}, "by_thermodynamics": {"about": "Each reactant's most favourable overall reaction by itself or with the film, whatever its rate, among the calculated solids and this network's gases, by rev-vdW-DF2's free energy at 300 °C.", "Rh(acac)(cod)": {"reaction": "Rh(acac)(cod)(g) → Rh(s) + 29/4 C(s) + CO2(g) + 19/4 CH4(g)", "electronic energy, and free energy at 200, 300 and 400 °C with each gas at 1 bar, in eV": {"rev-vdW-DF2": [-4.42, -7.87, -8.51, -9.13], "r²SCAN+rVV10": [-4.42, -7.87, -8.51, -9.14], "optB88-vdW": [-4.48, -7.93, -8.57, -9.19], "RPBE": [-4.36, -7.81, -8.45, -9.07]}, "agreement": "The functionals agree on the sign at 300 °C, where they differ by up to 0.12 eV, or 1% of its mean size."}, "Si2H6": {"reaction": "4 Rh(s) + Si2H6(g) → 2 Rh2Si(s) + 3 H2(g)", "electronic energy, and free energy at 200, 300 and 400 °C with each gas at 1 bar, in eV": {"rev-vdW-DF2": [-4.72, -5.75, -5.93, -6.13], "r²SCAN+rVV10": [-5.0, -6.02, -6.21, -6.4], "optB88-vdW": [-4.33, -5.35, -5.54, -5.74], "RPBE": [-4.35, -5.38, -5.56, -5.76]}, "agreement": "The functionals agree on the sign at 300 °C, where they differ by up to 0.67 eV, or 12% of its mean size."}}, "decomposition_in_the_gas": {"method": "Single points in Gaussian bases in our DFT code, on PBE0-D3(BJ) structures, for the single steps that a search with the learned potential OrbMol-v2 found likeliest. Saddles have transition-state theory's rates, and bonds that break without one a ceiling, from rejoining at every collision. The rates are for 10 Pa of the vapour in 100 Pa of N2, and are forward ones alone, so less is lost where the products rejoin. Surfaces, chains and routes of several steps aren't counted, and can be far faster. Against 5 measured rates of silanes' and aluminium alkyls' eliminations at high pressure, the rates were off by a mean factor of 18.1 in ωB97M-V, 19.8 in PBE0-D3(BJ) and 86.0 in r²SCAN-D4. As free-energy barriers, in ωB97M-V, 8 differences between them of over 0.2 eV (0.68 on average) were 29% off, and 100% had the right sign. So ωB97M-V missed our pass mark (tenfold, with differences under 50% off and 85% right in sign). No transition metal's rate was checked, nor the slowing at low pressure. These rates aren't in the simulation.", "Rh(acac)(cod)": {"fastest_at_400_°C": "Rh(acac)(cod) → Rh(CH3)(cod) + CH3C(O)CHCO", "doubts": ["A cyclic diene can pass its hydrogens to the metal and on to another ligand, or lose them as H2, in several steps, which the total lacks."], "log10 of a ceiling on the calculated channels' forward rate per second at 200, 300 and 400 °C": {"ωB97M-V": [-12.1, -6.2, -2.0], "PBE0-D3(BJ)": [-12.2, -6.2, -2.1], "r²SCAN-D4": [-12.0, -6.1, -1.9], "ωB97M(2)": [-13.1, -7.0, -2.7], "CCSD(T)": [-12.6, -6.6, -2.4]}}, "Si2H6": {"fastest_at_400_°C": "Si2H6 → SiH4 + SiH2", "doubts": ["Some of these results are doubtful; see the notes after them."], "log10 of the calculated channels' forward rate per second at 200, 300 and 400 °C": {"ωB97M-V": [-7.6, -3.8, -1.2], "PBE0-D3(BJ)": [-9.8, -5.4, -2.5], "r²SCAN-D4": [-9.9, -5.5, -2.6], "ωB97M(2)": [-8.0, -4.1, -1.5], "CCSD(T)": [-8.0, -4.1, -1.5]}, "notes_on_the_results": {"doubts": ["This molecule is one of the check's. At 327 °C and high pressure, ωB97M-V's rate for single molecules is 25 times too fast."]}}}}, "simulated_growth": {"about": "Simulated every 25 °C. Growth is the metal's atoms a nm² in the last cycle, and counts from 0.15. It's unlimited, as in chemical vapour deposition, if it's over 30 or if a dose of the precursor by itself still deposits over a quarter as much after 200 to 1,900 s of it, on the shared steps, which lack any traps or routes that this cycle's add. That deposit may then still be changing, by tenfold or more. What one reactant deposits otherwise is named at about that share, and etching is a net loss of the metal. Such rates assume an endless supply of gas. Self-limited growth needn't be saturated, since the cycle may clear the residues that stop a reactant by itself. A window is where growth is self-limited, the metal's share of the deposit is within 9 at.% of the film's, the precursor doesn't go on depositing with its residues, and no foreign solid is named. One is named only if it's favoured at the end of every dose (in unlimited growth, of the precursor's), among the elements and the incomplete set of compounds, nearly all binary, that were calculated. The face also has to hold over one atom a nm² of each of its foreign elements, even if only in whole ligands, so a solid may be favoured within a window too. Of several, the one that gains most for each of its atoms is named, though another may be more stable. All four functionals put every checked deposition from a halide, a carbonyl or RuO4 too far uphill, by about half of its enthalpy's mean size, so a lack of growth, or etching, may be false even where they agree.", "doubt": "In the model all sites are alike, and each fragment and top has the best place that was found, so on this face every site can act as the step's edge, and the terraces have no paths of their own. As the precursor lands, a ligand already lets go of much of its hold on the metal, so its binding includes that, and its first barriers aren't those of the whole molecule. Whether a search finds such a form is partly chance, and can make similar precursors' binding differ by over 2 eV. The precursor's carbon has no sink in the model's main runs, so any that stays shuts the face, and limits the growth by assumption. A lack of deposition by the precursor alone, or a window's upper end, is therefore no sign that it's stable. In the other limit, if its carbon can also become graphite with no barrier, which may be too easy, the precursor alone first goes on depositing at 275 °C in rev-vdW-DF2. Only bare C atoms and chains become graphite, so any other fragments can jam the face, and delay that by over 100 K. Near or below the simulated amounts of C* and Si*, DFT's layers rebuild the face or react, so their saturation is unsure, and a real face may go on reacting.", "rev-vdW-DF2": {"outcomes": {"50 to 250 °C": "no growth of Rh, with solid RhSi favoured", "275 to 300 °C": "no growth of Rh, with solid Rh3Si4 favoured", "325 to 350 °C": "no growth of Rh, with solid RhSi favoured", "375 to 575 °C": "no growth of Rh, with solid Rh3Si4 favoured", "600 to 650 °C": "no growth of Rh, with solid Si favoured"}, "°C": [100, 150, 200, 250, 300, 350, 400], "Rh in a cycle": [0, 0, 0, 0, 0, 0, 0], "Rh from the precursor alone, with no sink for its carbon": [0, 0, 0, 0, 0, 0, 0], "Rh from the precursor alone, if its residues can form solids, and its carbon graphite, with no barrier": [0, 0, 0, 0, 3.1, 3.8, 12], "C left in broken ligands by its first dose": [18, 17, 17, 17, 16, 16, 16], "at_400_°C_where_the_cycles_give_no_growth": {"left_on_each_nm2": {"Si*": 24, "CCHCC*": 3.1, "C*": 0.95, "CCHC*": 0.56}}}, "r²SCAN+rVV10": {"outcomes": {"50 °C": "no growth of Rh, with solid RhSi favoured", "75 °C": "no growth of Rh, with solid Rh3Si4 favoured", "100 °C": "no growth of Rh, with solid RhSi favoured", "125 to 175 °C": "no growth of Rh, with solid Rh3Si4 favoured", "200 to 225 °C": "no growth of Rh, with solid SiC favoured", "250 to 475 °C": "no growth of Rh, with solid Rh3Si4 favoured", "500 to 650 °C": "no growth of Rh, with solid Si favoured"}, "°C": [100, 150, 200, 250, 300, 350, 400], "Rh in a cycle": [0, 0, 0, 0, 0, 0, 0], "Rh from the precursor alone, with no sink for its carbon": [0, 0, 0, 0, 0, 0, 0], "Rh from the precursor alone, if its residues can form solids, and its carbon graphite, with no barrier": [0, 0.012, 0, 0, 0, 2.5, 5.1], "C left in broken ligands by its first dose": [18, 18, 16, 16, 16, 16, 16], "at_400_°C_where_the_cycles_give_no_growth": {"left_on_each_nm2": {"Si*": 24, "CCHCC*": 2.8, "CCHC*": 1.1, "C*": 0.43}}}, "optB88-vdW": {"outcomes": {"50 to 200 °C": "no growth of Rh, with solid SiC favoured", "225 to 250 °C": "no growth of Rh, with solid RhSi favoured", "275 to 525 °C": "no growth of Rh, with solid SiC favoured", "550 to 650 °C": "no growth of Rh, with solid Si favoured"}, "°C": [100, 150, 200, 250, 300, 350, 400], "Rh in a cycle": [0, 0, 0, 0, 0, 0, 0], "Rh from the precursor alone, with no sink for its carbon": [0, 0, 0, 0, 0, 0, 0], "Rh from the precursor alone, if its residues can form solids, and its carbon graphite, with no barrier": [0, 0, 0, 0.66, 2.9, 4.4, 6.0], "C left in broken ligands by its first dose": [18, 18, 18, 17, 17, 17, 16], "at_400_°C_where_the_cycles_give_no_growth": {"left_on_each_nm2": {"Si*": 24, "CCHCC*": 2.5, "CCHC*": 1.2, "C*": 0.73}}}, "RPBE": {"outcomes": {"50 to 650 °C": "no growth of Rh, with solid RhSi favoured"}, "°C": [100, 150, 200, 250, 300, 350, 400], "Rh in a cycle": [0, 0, 0, 0, 0, 0, 0], "Rh from the precursor alone, with no sink for its carbon": [0, 0, 0, 0, 0, 0, 0], "Rh from the precursor alone, if its residues can form solids, and its carbon graphite, with no barrier": [0, 0.0066, 0.0087, 0.011, 0.015, 0.019, 0.024], "C left in broken ligands by its first dose": [3.1, 1.9, 1.6, 1.1, 1.1, 1.1, 1.1], "at_400_°C_where_the_cycles_give_no_growth": {"left_on_each_nm2": {"Si*": 24, "C*": 2.0, "C2*": 1.5, "Rh*": 0.079}, "most_limiting_step": "The face is still slowly filling with C, of which the doses remove less than they bring."}}, "rev-vdW-DF2, if every adsorbate crowds every other": {"50 to 425 °C": "no growth of Rh, with solid C favoured", "450 to 650 °C": "no growth of Rh, with solid RhSi favoured"}}, "one_simulated_cycle": {"about": "Cycle 100 of rev-vdW-DF2's simulation at 400 °C, on each nm². Only the largest amounts are given.", "doses": [{"dose": "Rh(acac)(cod)", "gases_given_off_less_taken_up": {}, "left_after_its_purge": {"Si*": 24, "CCHCC*": 3.1, "C*": 0.95, "CCHC*": 0.56, "C2*": 0.48}}, {"dose": "Si2H6", "gases_given_off_less_taken_up": {}, "left_after_its_purge": {"Si*": 24, "CCHCC*": 3.1, "C*": 0.95, "CCHC*": 0.56, "C2*": 0.49}}]}, "simulated_window_up_to_400_°C": {"rev-vdW-DF2": "none", "r²SCAN+rVV10": "none", "optB88-vdW": "none", "RPBE": "none", "agreement": "No functional has one.", "rev-vdW-DF2, if every adsorbate crowds every other": "none"}}